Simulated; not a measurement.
{"formula": "Mg3CuZn2", "space_group": "Cmcm", "property": "electric field gradients and quadrupole couplings", "method": {"name": "r²SCAN", "program": "dft", "known_error": "In our tests on 74 crystals, 83 quadrupole couplings of various elements lay typically 10% from the measured ones, and within 25% four times in five, though small ones can be far off."}, "notes": ["The gradients are for atoms at rest. Vzz is the tensor's principal value of largest size. A coupling is the size of eQVzz/h, for the isotope's tabulated quadrupole moment Q (Stone, IAEA, INDC(NDS)-0833, 2021). A site's number counts its element's sites in the structure's order."], "caution": "Some of these results are doubtful; see the notes after them.", "structure": {"cell": {"a": 8.162, "b": 9.92, "c": 5.106}, "sites": [["Mg", "4c", 0, 0.0784, 0.25], ["Mg", "8g", 0.1729, 0.7696, 0.25], ["Cu", "4c", 0, 0.3362, 0.25], ["Zn", "8e", 0.3238, 0, 0]], "relaxed_in": "r²SCAN", "starting_structure": "a calculated one from the Alexandria database"}, "values": {"sites": {"Mg1": {"Vzz_1e21_V_per_m2": -0.7, "asymmetry": 0.17, "isotope": "25Mg", "quadrupole_coupling_size_MHz": 3.39, "highest_NQR_line_MHz": 1.01}, "Mg2": {"Vzz_1e21_V_per_m2": -0.36, "asymmetry": 0.94, "isotope": "25Mg", "quadrupole_coupling_size_MHz": 1.73, "highest_NQR_line_MHz": 0.462}, "Cu": {"Vzz_1e21_V_per_m2": -0.59, "asymmetry": 0.6, "Vzz_axis": "along a", "isotope": "63Cu", "quadrupole_coupling_size_MHz": 3.12, "highest_NQR_line_MHz": 1.65}, "Zn": {"Vzz_1e21_V_per_m2": -4.07, "asymmetry": 0.15, "isotope": "67Zn", "quadrupole_coupling_size_MHz": 12.0, "highest_NQR_line_MHz": 3.59}}}, "ground_state": {"method": "r²SCAN", "program": "dft", "energy_above_hull_meV_per_atom": 92, "magnetic_order": "none"}, "notes_on_the_results": {"notes": ["At Cu, a coarser mesh of k-points changes the gradient by 8%.", "By Löwdin's projections, Cu's d orbitals hold 9.84 electrons, and dxy + dx²−y² − (dxz + dyz)/2 − dz² is +0.01, with z along the axis of Vzz. These counts move charge from anions to cations, so they compare only between sites with like neighbours, and to about 0.03 electron. A positive imbalance makes Vzz more positive, but uneven p orbitals, which aren't counted, often outweigh it.", "At Mg1, Mg2 and Zn, a coarser mesh of k-points may change the gradient by up to a quarter, or by 0.04 × 10²¹ V/m² where it is small.", "Where the asymmetry is near 1, Vzz's sign and axis say little."]}, "run_times": {"this_property": ["r²SCAN single point with electric field gradients, 2 runs (12 atoms): 12 s (448 k-points) and 33 s (896 k-points) on 16 vCPUs (Intel Xeon).", "r²SCAN single point (12 atoms, 448 k-points): 9 s on 16 vCPUs (Intel Xeon).", "Together these used 14 vCPU-minutes."]}}